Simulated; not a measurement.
{"formula": "NiMn2Fe3(PO4)6", "space_group": "P1", "property": "Bader charges", "method": {"name": "r²SCAN+U (U = 2.4 eV on Ni, 1.7 eV on Mn and 2.5 eV on Fe), with Bader's analysis of the density", "program": "our DFT code", "known_error": "In our tests on over 100 crystals, our DFT code's and VASP's mean charges of an element differed by 0.01 e in the median, and by about 0.3 e at most, in perchlorates, where our DFT code's match a calculation with all the electrons."}, "notes": ["Sites are numbered by element in the order of the structure's list, and are given only where an element's atoms differ by 0.05 e or more.", "A Bader charge is not an oxidation state: in a salt it's usually smaller, and in an alloy it also counts how the atoms share the space.", "Our own script averages the atoms' charges, and gives any maximum of the density on a bond between two like atoms of a non-metal or metalloid to those atoms.", "The remaining notes are on the crystal's structure and ground state.", "In our tests on oxides, the gap in r²SCAN with a U missed measured ones by 0.5 eV on average, and was about as often too wide as too narrow.", "r²SCAN+U can choose the wrong magnetic order, or give one to a crystal that really has none.", "With a U, an order of the d orbitals can distort a crystal far more than it really does."], "caution": "The crystal's structure or ground state is in some doubt; see the notes after the results.", "structure": {"cell": {"a": 8.217, "b": 8.224, "c": 8.528, "alpha": 93.11, "beta": 117.65, "gamma": 117.28}, "sites": [["Ni", "1a", 0, 0, 0], ["Mn", "1a", 0.7022, 0.6315, 0.3414], ["Mn", "1a", 0.7028, 0.1354, 0.8425], ["Fe", "1a", 0.0016, 0.4916, 0.5011], ["Fe", "1a", 0.4063, 0.7756, 0.1889], ["Fe", "1a", 0.4075, 0.2761, 0.6875], ["P", "1a", 0.1812, 0.3801, 0.8803], ["P", "1a", 0.2194, 0.8893, 0.8077], ["P", "1a", 0.493, 0.1924, 0.3777], ["P", "1a", 0.5017, 0.6819, 0.5951], ["P", "1a", 0.9082, 0.5919, 0.093], ["P", "1a", 0.9186, 0.0723, 0.3084], ["O", "1a", 0.0006, 0.2244, 0.9054], ["O", "1a", 0.0408, 0.7388, 0.6074], ["O", "1a", 0.0614, 0.4513, 0.7365], ["O", "1a", 0.0954, 0.9562, 0.8502], ["O", "1a", 0.1316, 0.0961, 0.4509], ["O", "1a", 0.1335, 0.6305, 0.1673], ["O", "1a", 0.2731, 0.6352, 0.5207], ["O", "1a", 0.2757, 0.2963, 0.8125], ["O", "1a", 0.2858, 0.1762, 0.2329], ["O", "1a", 0.3338, 0.8176, 0.9528], ["O", "1a", 0.3724, 0.5333, 0.0757], ["O", "1a", 0.4078, 0.0513, 0.7932], ["O", "1a", 0.516, 0.0328, 0.316], ["O", "1a", 0.5333, 0.5281, 0.6668], ["O", "1a", 0.5356, 0.1958, 0.5749], ["O", "1a", 0.548, 0.6935, 0.436], ["O", "1a", 0.6654, 0.8854, 0.753], ["O", "1a", 0.6806, 0.4006, 0.4104], ["O", "1a", 0.7342, 0.8687, 0.2813], ["O", "1a", 0.7402, 0.3874, 0.932], ["O", "1a", 0.8578, 0.571, 0.2506], ["O", "1a", 0.877, 0.0704, 0.1109], ["O", "1a", 0.8768, 0.746, 0.0262], ["O", "1a", 0.8997, 0.2364, 0.3677]], "relaxed_in": "r²SCAN+U (U = 2.4 eV on Ni, 1.7 eV on Mn and 2.5 eV on Fe)", "starting_structure": "a calculated one from the Alexandria database"}, "values": {"mean_charges_e": {"Ni": 1.58, "Mn": 1.93, "Fe": 2.05, "P": 3.9, "O": -1.46}, "charges_of_unlike_sites_e": {"O1": -1.4, "O2": -1.46, "O3": -1.47, "O4": -1.39, "O5": -1.49, "O6": -1.49, "O7": -1.48, "O8": -1.49, "O9": -1.46, "O10": -1.49, "O11": -1.5, "O12": -1.44, "O13": -1.49, "O14": -1.48, "O15": -1.49, "O16": -1.46, "O17": -1.43, "O18": -1.42, "O19": -1.45, "O20": -1.44, "O21": -1.44, "O22": -1.38, "O23": -1.47, "O24": -1.46}, "mean_basin_volumes_Å3": {"Ni": 8.0, "Mn": 9.2, "Fe": 7.6, "P": 2.8, "O": 14.9}}, "ground_state": {"method": "r²SCAN+U", "program": "our DFT code", "energy_above_hull_meV_per_atom": 80, "magnetic_order": "ferrimagnetic", "kind_of_order_is_decided_in_this_method": false}, "notes_on_the_results": {"notes": ["The remaining notes are on the crystal's structure and ground state.", "The crystal's relaxation began in space group R3 with 36 atoms in the primitive cell, and didn't keep that symmetry."]}, "run_times": {"this_property": ["Our DFT code, r²SCAN+U single point with Bader charges (72 atoms, 64 k-points, spin-polarised): 27 min on 16 vCPUs (AMD EPYC)."]}}